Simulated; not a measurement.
{"formula": "BaTcBr6", "space_group": "C2/m", "property": "Bader charges", "method": {"name": "r²SCAN+rVV10, with Bader's analysis of the density", "program": "our DFT code", "known_error": "In our tests on over 100 crystals, our DFT code's and VASP's mean charges of an element differed by 0.01 e in the median, and by about 0.3 e at most, in perchlorates, where our DFT code's match a calculation with all the electrons."}, "notes": ["A Bader charge is not an oxidation state: in a salt it's usually smaller, and in an alloy it also counts how the atoms share the space.", "Our own script averages the atoms' charges, and gives any maximum of the density on a bond between two like atoms of a non-metal or metalloid to those atoms.", "The remaining notes are on the crystal's structure and ground state.", "Without a U, the gap in r²SCAN+rVV10 of a compound with moments on an open d shell can be several times too narrow.", "r²SCAN+rVV10 can choose the wrong magnetic order, or give one to a crystal that really has none."], "caution": "The crystal's structure or ground state is in some doubt; see the notes after the results.", "values": {"mean_charges_e": {"Ba": 1.63, "Tc": 1.42, "Br": -0.51}, "mean_basin_volumes_Å3": {"Ba": 28.8, "Tc": 13.7, "Br": 33.8}}, "structure": {"cell": {"a": 8.096, "b": 9.995, "c": 6.394, "beta": 108.53}, "sites": [["Ba", "2a", 0, 0, 0], ["Tc", "2d", 0, 0.5, 0.5], ["Br", "4i", 0.2112, 0, 0.5657], ["Br", "8j", 0.1147, 0.3247, 0.7895]], "relaxed_in": "r²SCAN+rVV10", "starting_structure": "a calculated one from the Alexandria database"}, "ground_state": {"method": "r²SCAN+rVV10", "program": "our DFT code", "energy_above_hull_meV_per_atom": 37, "magnetic_order": "antiferromagnetic"}, "notes_on_the_results": {"notes": ["The remaining notes are on the crystal's structure and ground state.", "The crystal's relaxation moved far from the starting structure.", "The crystal's structure is within 0.1 Å of space group R-3m.", "The crystal's strongest bonds, judged by their lengths, formed chains before its relaxation, and now form a three-dimensional network."]}, "run_times": {"this_property": ["Our DFT code, r²SCAN+rVV10 single point with Bader charges (16 atoms, 96 k-points, spin-polarised): 39 s on 16 vCPUs (Intel Xeon)."]}}